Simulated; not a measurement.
{"material": "amorphous Sb₄₃Ge₂₂Te₃₅", "nominal_atomic_percent": {"Ge": 22.0, "Sb": 43.0, "Te": 35.0}, "how_its_cells_were_made": "A learned potential (a NEP) cooled 6 melts of about 100 atoms (starting temperature 1200 K) at 0.7 to 2.1 K/ps, under 0.3 GPa, and another, PET-MAD, annealed them. VASP, in r²SCAN+rVV10 without spin, then relaxed each glass's atoms and volume at 0 K. The melts were cooled under a load, which was chosen to bring six trial glasses near their measured densities. So fast a quench leaves more disorder than a real glass has, and the composition may really crystallise or unmix.", "cell": "Number 3 of 6. One cell's values scatter about the glass's.", "atoms_in_the_cell": {"Ge": 22, "Sb": 42, "Te": 34}, "structure": {"method": "A learned potential's quench, last relaxed in r²SCAN+rVV10 by our DFT code.", "cubic_cell_side_angstrom": 14.644, "positions_angstrom": {"Ge": [[9.91, 1.32, 14.43], [14.6, 13.05, 8.49], [9.28, 13.56, 9.07], [0.23, 4.93, 6.8], [9.89, 4.75, 4.81], [9.26, 6.39, 8.43], [10.3, 14.07, 1.4], [13.21, 14.13, 4.97], [4.71, 11.18, 4.0], [1.04, 11.3, 7.12], [12.61, 4.22, 8.08], [4.14, 6.28, 1.55], [7.95, 13.49, 1.97], [4.37, 6.75, 13.73], [10.71, 2.53, 9.27], [1.94, 5.81, 5.05], [14.37, 14.28, 13.34], [12.01, 5.09, 1.29], [3.74, 3.12, 12.65], [11.59, 2.61, 13.14], [11.6, 12.03, 0.87], [13.33, 5.52, 10.14]], "Sb": [[0.38, 14.08, 2.96], [13.74, 8.89, 1.05], [8.18, 2.34, 10.42], [5.99, 2.99, 14.09], [10.77, 0.32, 3.97], [6.54, 10.16, 8.69], [8.15, 13.18, 5.58], [2.57, 5.48, 12.08], [5.01, 3.77, 2.08], [3.95, 12.76, 1.86], [3.78, 14.22, 12.35], [1.59, 6.23, 2.38], [2.11, 3.68, 8.34], [5.29, 8.55, 2.72], [9.25, 8.43, 12.06], [13.83, 9.57, 11.12], [9.52, 5.61, 0.33], [13.06, 6.84, 3.01], [13.77, 9.59, 6.4], [11.16, 3.09, 3.06], [12.78, 12.05, 13.13], [10.86, 9.4, 0.74], [2.22, 3.56, 1.54], [1.38, 13.37, 10.77], [12.5, 6.27, 12.61], [6.22, 5.87, 6.37], [1.82, 10.68, 11.57], [5.12, 9.34, 13.35], [3.76, 13.01, 8.98], [10.39, 13.43, 11.55], [12.07, 11.66, 5.15], [10.73, 8.58, 3.52], [14.15, 0.75, 7.24], [1.04, 9.24, 4.19], [3.37, 6.16, 9.32], [13.66, 4.04, 14.1], [1.98, 2.06, 4.11], [2.09, 11.86, 4.74], [13.51, 11.6, 2.66], [8.22, 0.39, 12.58], [7.33, 0.74, 3.77], [8.72, 3.04, 1.48]], "Te": [[7.21, 9.13, 0.62], [4.38, 1.64, 10.56], [8.74, 11.15, 12.54], [0.33, 7.6, 13.41], [10.87, 0.42, 7.58], [12.62, 11.58, 9.27], [14.1, 3.22, 4.87], [2.25, 0.26, 6.62], [7.13, 0.31, 8.59], [0.38, 3.48, 10.64], [10.87, 8.13, 9.77], [8.72, 6.55, 3.17], [0.86, 11.94, 14.27], [8.0, 8.08, 6.65], [5.71, 11.99, 10.82], [7.99, 3.62, 6.18], [4.55, 0.38, 3.6], [8.12, 11.29, 3.42], [9.96, 4.41, 12.14], [13.49, 0.92, 1.07], [12.27, 1.17, 11.02], [3.74, 3.91, 5.41], [3.2, 8.01, 5.69], [6.13, 13.15, 0.1], [6.64, 5.53, 13.22], [9.18, 11.07, 8.21], [5.53, 12.35, 6.26], [2.91, 10.26, 8.7], [3.27, 9.75, 1.09], [2.27, 1.35, 13.96], [5.9, 4.81, 8.95], [6.76, 8.09, 10.76], [0.21, 7.54, 9.29], [11.33, 6.16, 6.59]]}}, "density": {"method": "The volume that VASP's r²SCAN+rVV10 gave after the learned potential's quench.", "known_error": "It was about 4% under the measured density in 32 chalcogenide glasses and films.", "g_per_cm3": 5.84}, "thermal_conductivity": {"method": "Calculated by the harmonic theory of Allen and Feldman, in r²SCAN+rVV10 without spin, by our plane-wave PAW DFT code. That relaxed the cell's atoms again at its volume, to 0.003 eV/Å, and found its force constants by perturbation theory, at 300 eV and Γ. They were interpolated to 4×4×4 wavevectors. The long-ranged forces of the Born charges are left out in this cell, where the filled and empty levels at that k-point, which may be a defect's, lie within 0.5 eV, and the levels there are smeared by 0.05 eV. A mode's diffusivity sums its couplings to the others by the heat flux, and we gave that sum's delta function a Gaussian's standard deviation of 0.31 meV, which is four spacings of the lower half of the modes. The modes have Bose–Einstein statistics, and the structure is frozen at every temperature. Anharmonicity, the long free paths of sound waves, any electrons' heat and a film's interfaces are left out.", "known_error": "It usually reads low, and it failed its check on changes. For about 35 chalcogenide glasses and films at room temperature, it gave a median of about 0.75 of the measured value, and 0.6 to 1.15 for eight in ten. Most bulk selenides read about 0.7, as did Ge₂Sb₂Te₅, the best-measured film, while one laboratory's films and two Te-rich glasses mostly read high. It followed the changes among bulk Ge–Ga–Se glasses, but among like tellurides it did worse than assuming none. Other temperatures are unchecked, and many such glasses soften or crystallise below 600 K.", "at_300_k_w_per_m_k": 0.159, "along_x_y_and_z_at_300_k_w_per_m_k": [0.148, 0.159, 0.168], "by_temperature_w_per_m_k": {"100 K": 0.149, "150 K": 0.155, "200 K": 0.157, "250 K": 0.158, "300 K": 0.159, "400 K": 0.159, "500 K": 0.159, "600 K": 0.16}}, "notes_on_the_results": {"remarks": ["2 of the 6 melts showed Bragg peaks at first, and ended amorphous only when cooled again, faster."]}, "run_times": ["r²SCAN+rVV10 relaxation, perturbation theory and Allen–Feldman sums in our DFT code (98 atoms): 1,017 s on 16 vCPUs (AMD EPYC)."]}